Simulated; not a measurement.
{"formula": "ZnSnO3", "space_group": "R-3", "property": "point defect", "of": {"defect": "O vacancy"}, "method": {"name": "HSE06 supercell at one k-point, with the atoms held where r²SCAN left them after a search in PBEsol, and corrected for its size", "program": "VASP 6.6.1, with our DFT code for the band gap and the permittivities, and pydefect 0.10.1 for the correction", "known_error": "Seven anion vacancies' levels were 0.5 eV from measured ones on average."}, "notes": ["Charges from +2 to 0 were calculated, in a supercell of 80 atoms whose images lie 10.6 Å apart. There, at one mean-value k-point, away from Γ, VASP relaxed six defect structures with PBEsol, and then, with r²SCAN, the best at each charge that the defect held. A relaxation stops, often at its first step in the second functional, once it is predicted to gain under 4 meV more in the first or 8 meV in the second, and that gain is counted. One that runs out of steps may have up to 50 meV left. The size correction (after Kumagai and Oba) uses a static permittivity of 11.8 to 17.7 by axis.", "VASP then ran HSE06 on three of the defect's structures and on the perfect cell, with the atoms held. Those are the states that were stable in r²SCAN or might become so, and the hybrid hasn't tested any other charge. The valence-band top is the perfect cell's highest level, moved by r²SCAN's step from its k-point to the true top, and the gap of 3.4 eV is HSE06's by our DFT code. These values leave out spin–orbit coupling, which hardly changes the ground state's gap.", "The remaining notes are on the crystal's structure and ground state.", "A real form can lie above another if it is made at high pressure or temperature. DFT can also misrank two forms, as r²SCAN puts rutile above anatase, and hcp Co above bcc.", "The gap of an oxide of Zn, Cd, In or tetravalent Sn in r²SCAN is often half the real one."], "caution": "Some of these results are doubtful; see the notes after them.", "values": {"host_band_gap_eV": 3.35, "stable_charges": [2, 0], "further_charges_may_be_stable": true, "transition_levels": [{"charges": "+2/0", "above_valence_band_eV": 2.57, "below_conduction_band_eV": 0.78}]}, "structure": {"cell": {"a": 5.3, "c": 14.058}, "sites": [["Zn", "6c", 0, 0, 0.1351], ["Sn", "6c", 0, 0, 0.3503], ["O", "18f", 0.0074, 0.3061, 0.2519]], "relaxed_in": "r²SCAN", "starting_structure": "a calculated one from the Materials Project"}, "ground_state": {"method": "r²SCAN", "program": "our DFT code", "energy_above_hull_meV_per_atom": 55, "magnetic_order": "none"}, "notes_on_the_results": {"notes": ["As the Fermi level rises through the gap, the defect's charge goes from +2 to 0. (+2/0) lies 2.57 eV above the valence-band top and 0.78 eV below the conduction-band bottom. It takes more than one electron at once, but there the charge +1 lies 0.03 eV higher, so near that a negative U isn't shown. No negative state was found to be stable in the gap.", "Counting from the valence-band top, the study from r²SCAN's energies, in the same gap, has (+2/+1) at 2.51 eV; (+1/0) at 2.54 eV.", "At a charge of +2, its 2 nearest Zn (at first 2.03 to 2.29 Å away) move by 0.1 to 0.3 Å outwards, and its 2 nearest Sn (at first 2.04 to 2.12 Å away) move about 0.25 Å outwards. At a charge of 0, its 2 nearest Zn (at first 2.03 to 2.29 Å away) move about 0.15 Å outwards, and its 2 nearest Sn (at first 2.04 to 2.12 Å away) move by up to 0.3 Å inwards.", "No run was made at a negative charge, since the search stops where PBEsol shows no level of the defect's own for more electrons, so such a state isn't ruled out.", "HSE06 often makes so wide a gap too narrow, by a few tenths of an eV or, in the widest, by over 2 eV, so levels may lie further from one edge or both than is given, and one just inside the true gap may be missed.", "The remaining notes are on the crystal's structure and ground state.", "Another structure of this formula, one from the Materials Project in space group R3c, lies 23 meV per atom below the crystal."]}, "run_times": {"this_property": ["Our DFT code, r²SCAN single point (10 atoms, 98 k-points): 5 s on 4 vCPUs (AMD EPYC).", "Our DFT code, HSE06 single point with band energies (10 atoms, 98 k-points, bands at 1 k-point): 27 s on 16 vCPUs (AMD EPYC).", "Our DFT code, r²SCAN single point with band energies (10 atoms, 196 k-points, bands at 4 k-points): 8 s on 4 vCPUs (AMD EPYC).", "Our DFT code, r²SCAN DFPT Γ-point phonons, permittivity and Born charges with their ground state (10 atoms, 5×5×5 k-mesh, further k-points of its own for the field's response): 19 s on 16 vCPUs (AMD EPYC).", "pydefect, finite-size charge corrections, 8 runs: 2 to 3 s each on 4 vCPUs, summing to 19 s.", "Its runs, timed or not, include those on the perfect crystal, and the semilocal search for the defect's structures."]}}